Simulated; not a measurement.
{"formula": "SrAgInF6", "space_group": "P4_2nm", "property": "phonon spectrum", "method": {"name": "harmonic phonons by finite displacements in r²SCAN", "program": "Our DFT code for the forces and phonopy 4.13 for the interpolation, with our own scripts for the force constants and sums", "known_error": "In our tests of r²SCAN, 11 of 136 crystals with a measured structure had an imaginary mode, and in 7 crystals whose lowest mode was at 20i to 73i cm⁻¹, VASP's lay within 9 cm⁻¹ of it."}, "notes": ["The force constants are from frozen waves at 6 distinct wavevectors, on a superlattice that is at least 10 Å across.", "The LO–TO splitting is from Born charges and ε∞ found by perturbation theory in our DFT code with r²SCAN.", "The zone's boundary is listed only where a wave doubles the cell.", "The dispersion's lines are in the reciprocal axes of the conventional cell, and run from Γ up to the wave that doubles the primitive cell. A point with * is interpolated, which is least sure for the lowest branches, and can make a real mode imaginary. At ζ = 0 the longitudinal modes have their shift for that direction.", "A negative frequency is an imaginary one.", "The remaining notes are on the crystal's structure and ground state.", "r²SCAN puts Cu's and Ag's filled d levels too high, so such a compound's gap is typically 1 to 2 eV too narrow, and can close."], "caution": "Some of these results are doubtful; see the notes after them.", "values": {"has_imaginary_modes": true, "most_imaginary_frequency_cm-1": -17, "most_imaginary_at": "M", "highest_frequency_cm-1": 515, "optical_frequencies_at_gamma_cm-1": [-16, 26, 26, 38, 40, 40, 69, 74, 74, 92, 92, 112, 112, 124, 124, 126, 131, 133, 133, 143, 159, 159, 177, 184, 184, 191, 199, 212, 212, 234, 234, 240, 247, 247, 249, 266, 291, 297, 337, 360, 360, 369, 380, 421, 421, 438, 438, 446, 477, 503, 515], "frequencies_at_zone_boundary_cm-1": {"M": [-17, -17, 29, 29, 51, 51, 52, 52, 69, 69, 69, 69, 97, 97, 102, 102, 103, 103, 116, 116, 143, 143, 152, 152, 155, 155, 197, 197, 214, 214, 219, 219, 226, 226, 246, 246, 260, 260, 267, 267, 299, 299, 363, 363, 422, 422, 424, 424, 438, 438, 457, 457, 500, 500], "A": [-12, -12, 34, 34, 41, 41, 67, 71, 71, 72, 74, 79, 85, 99, 99, 100, 101, 104, 104, 105, 140, 140, 151, 151, 152, 171, 197, 197, 215, 215, 220, 220, 223, 233, 245, 245, 259, 259, 262, 270, 295, 300, 363, 363, 417, 423, 423, 426, 439, 439, 457, 458, 499, 501], "Z": [17, 17, 20, 20, 22, 22, 41, 41, 68, 68, 72, 72, 94, 94, 98, 98, 122, 122, 124, 124, 130, 130, 159, 159, 174, 174, 185, 185, 195, 195, 214, 214, 232, 232, 248, 248, 254, 254, 285, 285, 338, 338, 360, 360, 377, 377, 421, 421, 439, 439, 479, 479, 513, 513], "X": [39, 39, 46, 46, 51, 51, 60, 60, 76, 76, 79, 79, 97, 97, 106, 106, 112, 112, 119, 119, 144, 144, 152, 152, 164, 164, 186, 186, 190, 190, 206, 206, 225, 225, 240, 240, 255, 255, 291, 291, 301, 301, 372, 372, 381, 381, 432, 432, 448, 448, 480, 480, 503, 503], "R": [42, 42, 49, 49, 51, 51, 56, 56, 79, 79, 80, 80, 98, 98, 107, 107, 113, 113, 122, 122, 133, 133, 153, 153, 163, 163, 186, 186, 192, 192, 207, 207, 221, 221, 240, 240, 263, 263, 286, 286, 304, 304, 371, 371, 382, 382, 431, 431, 445, 445, 482, 482, 502, 502]}, "dispersion_cm-1": {"(ζ, 0, 0)": {"ζ = 0": [-16, 0, 0, 0, 26, 27, 38, 40, 41, 69, 74, 86, 92, 96, 112, 112, 124, 126, 126, 131, 133, 143, 143, 159, 162, 177, 184, 191, 192, 199, 212, 215, 234, 237, 240, 247, 249, 266, 272, 291, 297, 337, 360, 360, 369, 380, 421, 429, 439, 446, 477, 498, 503, 515], "ζ = 1/4*": [21, 28, 36, 39, 40, 46, 53, 56, 61, 62, 81, 83, 90, 93, 106, 110, 117, 119, 125, 129, 139, 144, 150, 156, 157, 175, 180, 187, 199, 201, 204, 205, 229, 231, 241, 243, 251, 258, 284, 290, 297, 320, 368, 371, 373, 376, 426, 429, 446, 457, 467, 493, 503, 508], "ζ = 1/2": [39, 39, 46, 46, 51, 51, 60, 60, 76, 76, 79, 79, 97, 97, 106, 106, 112, 112, 119, 119, 144, 144, 152, 152, 164, 164, 186, 186, 190, 190, 206, 206, 225, 225, 240, 240, 255, 255, 291, 291, 301, 301, 372, 372, 381, 381, 432, 432, 448, 448, 480, 480, 503, 503]}, "(ζ, ζ, 0)": {"ζ = 0": [-16, 0, 0, 0, 26, 27, 38, 40, 41, 69, 74, 86, 92, 96, 112, 112, 124, 126, 126, 131, 133, 143, 143, 159, 162, 177, 184, 191, 192, 199, 212, 215, 234, 237, 240, 247, 249, 266, 272, 291, 297, 337, 360, 360, 369, 380, 421, 429, 439, 446, 477, 498, 503, 515], "ζ = 1/4*": [9, 22, 26, 37, 47, 52, 58, 58, 64, 76, 80, 84, 91, 93, 104, 107, 113, 115, 117, 125, 141, 142, 152, 153, 165, 169, 173, 190, 196, 202, 210, 215, 223, 234, 241, 249, 253, 254, 279, 284, 303, 308, 362, 378, 379, 391, 423, 438, 445, 453, 461, 482, 500, 507], "ζ = 1/2": [-17, -17, 29, 29, 51, 51, 52, 52, 69, 69, 69, 69, 97, 97, 102, 102, 103, 103, 116, 116, 143, 143, 152, 152, 155, 155, 197, 197, 214, 214, 219, 219, 226, 226, 246, 246, 260, 260, 267, 267, 299, 299, 363, 363, 422, 422, 424, 424, 438, 438, 457, 457, 500, 500]}, "(0, 0, ζ)": {"ζ = 0": [-16, 0, 0, 0, 26, 26, 38, 40, 40, 69, 74, 74, 92, 92, 112, 115, 124, 124, 126, 131, 133, 133, 143, 159, 159, 184, 184, 185, 191, 199, 212, 212, 234, 234, 247, 247, 249, 259, 279, 291, 337, 338, 360, 360, 375, 380, 421, 421, 439, 439, 477, 480, 512, 515], "ζ = 1/4*": [-7, 10, 10, 24, 24, 34, 37, 41, 41, 70, 70, 77, 95, 95, 105, 109, 115, 124, 124, 128, 132, 132, 159, 159, 159, 183, 185, 185, 192, 198, 213, 213, 233, 233, 248, 248, 250, 257, 281, 290, 337, 338, 360, 360, 376, 379, 421, 421, 439, 439, 477, 480, 513, 514], "ζ = 1/2": [17, 17, 20, 20, 22, 22, 41, 41, 68, 68, 72, 72, 94, 94, 98, 98, 122, 122, 124, 124, 130, 130, 159, 159, 174, 174, 185, 185, 195, 195, 214, 214, 232, 232, 248, 248, 254, 254, 285, 285, 338, 338, 360, 360, 377, 377, 421, 421, 439, 439, 479, 479, 513, 513]}}, "density_of_states": {"bin_width_cm-1": 40, "percent_of_modes": [6, 14, 14, 11, 8, 10, 8, 6, 0, 7, 4, 6, 5], "percent_imaginary": 0.3}, "mean_frequency_cm-1": null, "zero_point_energy_meV_per_atom": null, "vibrational_entropy_J_per_K_mol_atoms": null, "isochoric_heat_capacity_J_per_K_mol_atoms": null}, "structure": {"cell": {"a": 5.316, "c": 10.843}, "sites": [["Ag", "2a", 0, 0, 0], ["Sr", "2a", 0, 0, 0.3296], ["In", "2a", 0, 0, 0.6644], ["F", "4c", 0.1816, 0.1816, 0.518], ["F", "4c", 0.1846, 0.1846, 0.8078], ["F", "4c", 0.2235, 0.2235, 0.1696]], "relaxed_in": "r²SCAN", "starting_structure": "a calculated one from the Alexandria database"}, "ground_state": {"method": "r²SCAN", "program": "our DFT code", "energy_above_hull_meV_per_atom": 66, "magnetic_order": "none"}, "notes_on_the_results": {"notes": ["There are imaginary modes at 3 of the 6 wavevectors that were calculated. The lowest calculated mode is 17i cm⁻¹ at M. It has 34% of its kinetic energy on F, 34% on Ag and 31% on Sr, and moves the atoms mostly perpendicular to c. So the crystal would probably distort at 0 K, unless zero-point motion prevents it. Heat can make such a structure stable, which harmonic phonons can't show.", "The optical frequencies at Γ are without the shift of the longitudinal modes, which takes none above the highest.", "The sums over the modes don't count as values, since they need every mode to be real. With every imaginary mode, which is 0.3% of all, taken as a real one of the same size, the sums over the zone give a mean frequency of 212 cm⁻¹, a zero-point energy of 39.4 meV per atom, and at 298 K an entropy of 32.8 and a heat capacity of 22.3 J/(K·mol of atoms). The lowest gap in the spectrum runs from 338 to 360 cm⁻¹."]}, "run_times": {"this_property": ["Our DFT code, r²SCAN single point (18 atoms, 64 k-points): 19 s on 4 vCPUs (AMD EPYC).", "Our DFT code, r²SCAN single point, 74 runs: from 7 s (18 atoms, 64 k-points) to 38 s (36 atoms, 32 k-points) on 16 vCPUs, summing to 24 min.", "Our DFT code, r²SCAN DFPT permittivity and Born charges with their ground state (18 atoms, 75 k-points, further k-points of its own for the field's response): 27 s on 16 vCPUs (AMD EPYC).", "phonopy, phonon spectrum and thermal properties from given force constants (18 atoms): 3 s on 4 vCPUs (AMD EPYC).", "phonopy, phonon density of states from given force constants (18 atoms): 3 s on 4 vCPUs (AMD EPYC).", "phonopy, phonon dispersion from given force constants (18 atoms): 2 s on 4 vCPUs (AMD EPYC).", "Together these used 6.6 vCPU-hours."]}}